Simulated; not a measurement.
{"formula": "Sr8PtSi2O14", "space_group": "C2", "property": "Seebeck coefficient against doping and temperature", "of": {"carriers": "electrons"}, "method": {"name": "Boltzmann equation at a constant relaxation time, on r²SCAN's bands with spin–orbit coupling", "program": "The DFT code and BoltzTraP2 26.3.1", "known_error": "In our only tests with gaps over 1 eV in r²SCAN, on three oxides and TiCoSb, whose gaps reach 2.2 eV, it fell short of all 14 measured coefficients, typically by a third. Our checks add no k-points between the lines that a note describes, so a value can occasionally be off by several times what they show, above all where many bands cross near an edge, as in a supercell."}, "notes": ["Each mass is that of one parabolic band with as many electrons and the same conductivity or Seebeck coefficient.", "While one sign of carrier conducts, the coefficient depends on how the relaxation time changes with energy, and not on its length. The second set of values has scattering in proportion to the density of states, which in doped crystals missed measurements by more, nearly always falling short, and sometimes had the wrong sign.", "The highest power factor is sought among the dopings of 10¹⁷ to 10²¹ per cm³ that give the coefficient the carriers' own sign, and leave the Fermi level within 0.5 eV of the gap.", "Doping only moves the Fermi level in the static crystal's bands, which is crude at 10²¹ per cm³. Phonon drag and polarons are left out, and whether the crystal can be so doped or so heated isn't calculated.", "The remaining notes are on the crystal's structure and ground state.", "In our tests on compounds of Rh, Ir, Pd, Pt or Au with oxygen or a halogen, the gap in r²SCAN was typically 30 to 50% narrower than HSE06's, which may itself be too wide."], "caution": "Some of these results are doubtful; see the notes after them.", "structure": {"cell": {"a": 18.93, "b": 5.729, "c": 7.183, "beta": 110.54}, "sites": [["Sr", "4c", 0.0225, 0, 0.8007], ["Sr", "4c", 0.0924, 0.4808, 0.4596], ["Sr", "4c", 0.167, 0.5014, 0.9956], ["Sr", "4c", 0.1852, 0.9958, 0.292], ["Pt", "2a", 0, 0.5003, 0], ["Si", "4c", 0.1712, 0.9787, 0.7063], ["O", "4c", 0.0383, 0.5033, 0.7598], ["O", "4c", 0.0802, 0.261, 0.1414], ["O", "4c", 0.0799, 0.7381, 0.1406], ["O", "4c", 0.0874, 0.0205, 0.541], ["O", "4c", 0.1737, 0.0283, 0.9315], ["O", "4c", 0.1974, 0.7086, 0.6965], ["O", "4c", 0.2302, 0.1551, 0.6565]], "relaxed_in": "r²SCAN", "starting_structure": "a calculated one from the Materials Project"}, "values": {"net_doping_per_cm3": [1e+18, 1e+19, 1e+20, 1e+21], "seebeck_coefficient_microvolt_per_K": {"300 K": [-707, -508, -310, -103], "600 K": [-733, -534, -335, -124], "900 K": [-740, -541, -341, -129]}, "seebeck_coefficient_with_scattering_by_density_of_states_microvolt_per_K": {"300 K": [-719, -521, -324, -123], "600 K": [-745, -546, -347, -133], "900 K": [-747, -548, -349, -134]}, "seebeck_coefficient_by_axis_microvolt_per_K": {"best conducting": {"300 K": [-709, -511, -312, -103], "600 K": [-733, -535, -335, -123], "900 K": [-739, -540, -341, -128]}, "second": {"300 K": [-649, -450, -252, -66], "600 K": [-722, -524, -327, -143], "900 K": [-756, -557, -359, -162]}, "third": {"300 K": [-662, -464, -268, -95], "600 K": [-733, -534, -336, -142], "900 K": [-751, -553, -354, -148]}}, "conductivity_over_relaxation_time_1e18_per_ohm_m_s": {"300 K": [0.0072, 0.072, 0.72, 6.6], "600 K": [0.0061, 0.06, 0.6, 5.4], "900 K": [0.005, 0.05, 0.49, 4.3]}, "conductivity_over_relaxation_time_by_axis_1e18_per_ohm_m_s": {"best conducting": {"300 K": [0.021, 0.21, 2.1, 19], "600 K": [0.018, 0.18, 1.7, 16], "900 K": [0.014, 0.14, 1.4, 12]}, "second": {"300 K": [0.00077, 0.0076, 0.072, 0.41], "600 K": [0.00048, 0.0048, 0.046, 0.38], "900 K": [0.0004, 0.004, 0.039, 0.35]}, "third": {"300 K": [0.00014, 0.0014, 0.014, 0.093], "600 K": [0.0001, 0.001, 0.01, 0.088], "900 K": [8.6e-05, 0.00086, 0.0085, 0.077]}}, "fermi_level_above_the_conduction_band_bottom_eV": {"300 K": [-0.16, -0.1, -0.04, 0.04], "600 K": [-0.36, -0.24, -0.12, 0.03], "900 K": [-0.56, -0.39, -0.21, 0.0]}, "conductivity_mass_in_electron_masses": {"300 K": [3.9, 3.9, 3.9, 4.2], "600 K": [4.7, 4.7, 4.7, 5.2], "900 K": [5.7, 5.7, 5.7, 6.5]}, "seebeck_mass_in_electron_masses": {"300 K": [5.2, 5.2, 5.1, 3.7], "600 K": [3.2, 3.2, 3.1, 2.3], "900 K": [2.2, 2.2, 2.2, 1.6]}, "highest_power_factor_over_relaxation_time_1e10_W_per_m_K2_s": {"300 K": 9.9, "600 K": 10, "900 K": 9.0}, "doping_at_that_power_factor_per_cm3": {"300 K": 4e+20, "600 K": 5e+20, "900 K": 5e+20}, "seebeck_coefficient_at_that_power_factor_microvolt_per_K": {"300 K": -185, "600 K": -194, "900 K": -200}, "gap_of_these_bands_eV": 2.62}, "ground_state": {"method": "r²SCAN", "program": "dft", "energy_above_hull_meV_per_atom": 3, "magnetic_order": "none"}, "notes_on_the_results": {"notes": ["The bands have a gap of 2.62 eV, against a gap of 2.72 eV without spin–orbit coupling.", "Within 0.3 eV of their bottom, the conduction bands have minima at the zone-boundary point k = (1, 0, 0) (one valley). Here k is in the reciprocal axes of the conventional cell. Valleys with a barrier of under 15 meV between them count as one. Where two bands cross, the interpolation can make the crossing look like a valley.", "The sums count the calculated bands' states within 1.2 eV of the band edges, with BoltzTraP2's limit on the Fermi function's argument (fd._FD_XMAX) set to 60. For the second set, our script finds the mean squared velocity at each energy in bins of 0.005 meV, on up to eight randomly shifted k-meshes.", "BoltzTraP2 interpolated the bands from 489 k-points that symmetry leaves distinct, and misses further points near the edges by about 1 meV. The crystal's lattice planes lie up to 8.9 Å apart, so each k-point near a band edge was put on a line of 16 across the zone, at right angles to those planes. As a check, the sums were repeated with lines of half as many, and with a Fourier series that is smoother from one line to the next, each time with other random shifts. That changes the given tables of Seebeck coefficients and conductivities by 1% or less, with a coefficient's size taken as at least 86 μV/K and at most 500.", "The values without an axis are for grains of all orientations side by side. In so low a symmetry the axes are the conductivity's principal ones, which are found anew at each doping and temperature. It can conduct under 5% as well along the second and along the third as it does at best, so the coefficient there is of little use."]}, "run_times": {"this_property": ["r²SCAN+SOC single point with band energies, 2 runs (25 atoms, 24 k-points): 61 s (bands at 39 k-points) and 2.2 min (bands at 100 k-points) on 16 vCPUs (AMD EPYC).", "r²SCAN+SOC single point with band energies, 2 runs (25 atoms, 24 k-points, bands at 198 k-points): 9.1 to 11 min each on 16 vCPUs (Intel Xeon).", "BoltzTraP2, band interpolation and Boltzmann transport, 3 runs (25 atoms, 16 bands): from 8 s (253 irreducible k-points) to 17 s (489 irreducible k-points) on 4 vCPUs (AMD EPYC), summing to 36 s.", "BoltzTraP2, band interpolation and search for valleys (25 atoms, 16 bands, 99 irreducible k-points): 2 s on 4 vCPUs (Intel Xeon).", "Together these used 6.3 vCPU-hours."]}}